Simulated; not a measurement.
{"formula": "FePO4", "space_group": "P2_1/c", "property": "electric field gradients and quadrupole couplings", "method": {"name": "r²SCAN+U (U = 2.5 eV on Fe)", "program": "dft", "known_error": "In our tests on 74 crystals, none a known magnet or with a U, 83 quadrupole couplings lay typically 10% from the measured ones, but small ones can be far off, and in four salts with nearly degenerate d orbitals Fe's Mössbauer splittings were mostly 1.6 to 3 times too large."}, "notes": ["The gradients are for atoms at rest. Vzz is the tensor's principal value of largest size. A coupling is the size of eQVzz/h, for the isotope's tabulated quadrupole moment Q (Stone, IAEA, INDC(NDS)-0833, 2021). A site's number counts its element's sites in the structure's order.", "The gradients are those of the magnetic state, whose order, uneven filling of the orbitals or slight distortion can give a site a gradient or an asymmetry that the structure's symmetry forbids. Where it makes a site's atoms differ, the largest is given. An NQR line leaves out the hyperfine field of that order, which would split it.", "The remaining notes are on the crystal's structure and ground state.", "A real form can lie above another if it is made at high pressure or temperature. DFT can also misrank two forms, as r²SCAN puts rutile above anatase, and hcp Co above bcc.", "In our tests on oxides, the gap in r²SCAN with a U missed measured ones by 0.5 eV on average, and was about as often too wide as too narrow.", "r²SCAN+U can choose the wrong magnetic order, or give one to a crystal that really has none."], "caution": "Some of these results are doubtful; see the notes after them.", "values": {"sites": {"Fe": {"Vzz_1e21_V_per_m2": -1.29, "asymmetry": 0.98}, "P": {"Vzz_1e21_V_per_m2": 1.55, "asymmetry": 0.48}, "O1": {"Vzz_1e21_V_per_m2": 10.6, "asymmetry": 0.15, "Vzz_axis": "towards a neighbouring P", "isotope": "17O", "quadrupole_coupling_size_MHz": 6.59, "highest_NQR_line_MHz": 1.97}, "O2": {"Vzz_1e21_V_per_m2": 8.84, "asymmetry": 0.72, "Vzz_axis": "towards a neighbouring P", "isotope": "17O", "quadrupole_coupling_size_MHz": 5.47, "highest_NQR_line_MHz": 1.52}, "O3": {"Vzz_1e21_V_per_m2": 9.86, "asymmetry": 0.12, "Vzz_axis": "towards a neighbouring P", "isotope": "17O", "quadrupole_coupling_size_MHz": 6.1, "highest_NQR_line_MHz": 1.83}, "O4": {"Vzz_1e21_V_per_m2": 10.2, "asymmetry": 0.24, "Vzz_axis": "towards a neighbouring P", "isotope": "17O", "quadrupole_coupling_size_MHz": 6.32, "highest_NQR_line_MHz": 1.87}}}, "structure": {"cell": {"a": 5.546, "b": 7.476, "c": 9.274, "beta": 120.07}, "sites": [["Fe", "4e", 0.1715, 0.1919, 0.0603], ["P", "4e", 0.1852, 0.5435, 0.2715], ["O", "4e", 0.0138, 0.1395, 0.3891], ["O", "4e", 0.0462, 0.5253, 0.3829], ["O", "4e", 0.2455, 0.145, 0.737], ["O", "4e", 0.4527, 0.6505, 0.3716]], "relaxed_in": "r²SCAN+U (U = 2.5 eV on Fe)", "starting_structure": "a measured one from the Crystallography Open Database"}, "ground_state": {"method": "r²SCAN+U", "program": "dft", "energy_above_hull_meV_per_atom": 11, "magnetic_order": "antiferromagnetic"}, "notes_on_the_results": {"notes": ["By Löwdin's projections, O1's p orbital along the axis of Vzz holds 1.57 electrons, and the two across it 1.80 each on average; O3's p orbital along the axis of Vzz holds 1.57 electrons, and the two across it 1.79 each on average; O4's p orbital along the axis of Vzz holds 1.58 electrons, and the two across it 1.80 each on average. These counts move charge from anions to cations, so they compare only between sites with like neighbours, and to about 0.03 electron. In our tests such counts followed large changes of a gradient, but not always those of about 10%.", "Where the asymmetry is near 1, Vzz's sign and axis say little.", "The remaining notes are on the crystal's structure and ground state.", "The crystal lies 11 meV per atom above another structure of this formula, one from the Materials Project in space group P-1."]}, "run_times": {"this_property": ["r²SCAN+U single point with electric field gradients (48 atoms, 64 k-points, spin-polarised): 51 s on 16 vCPUs (AMD EPYC).", "r²SCAN+U single point (48 atoms, 64 k-points, spin-polarised): 61 s on 16 vCPUs (AMD EPYC).", "Together these used 30 vCPU-minutes."]}}